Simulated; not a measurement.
{"molecule": "Hf(NMe2)3(OSiH3)", "what": "How tris(dimethylamido)(siloxo)hafnium ionises, takes up an electron and breaks into ions, in the gas", "formula": "C6H21HfN3OSi", "ligands": {"NMe2": "dimethylamido", "OSiH3": "siloxo"}, "about": "Each species is calculated as one molecule in vacuum, in its lowest form found. Molecules are chosen to fill series, and some have never been made.", "series": ["The ions of M(NMe2)3(OSiH3), in the gas", "The ions of Hf(NMe2)3X, in the gas", "Ions by the loss of NMe2 from M(NMe2)3(OSiH3), in the gas", "Ions by the loss of NMe2 from Hf(NMe2)3X, in the gas", "Ions by the loss of OSiH3 from M(NMe2)3(OSiH3), in the gas", "Ions by the loss of X from Hf(NMe2)3X, in the gas"], "method": {"program": "PySCF 2.15.1, with density fitting. Our own code converges most of its orbitals, by direct minimisation, moves the atoms, and does some of its sums in a faster order.", "structures": "Relaxed in ωB97X-D3(BJ) and def2-TZVP (def2-SVP on C and H past 12 atoms), with core potentials beyond Kr, and with diffuse s and p functions for an anion. Differences of its forces gave the harmonic vibrations. Hirshfeld's charges and spins rest on spherical, spin-restricted Hartree–Fock atoms in their ground configurations, with fractional fillings.", "search": "A neutral's shapes, conformers and spins were searched with the learned potential OrbMol-v2, and then with DFT. Each ion was relaxed in its likely spins, first in def2-SVP, from the neutral's structure, from forms that the potential proposed and, with up to 8 atoms, from stretched and bent ones. NMe2⁺ also started with a hydrogen moved on to the radical's N, O or S. An ion is given in the lowest form that any start reached, even if its bonds changed. Other isomers weren't searched for, and may lie lower.", "energies": "Differences of single points on those structures, with all electrons and scalar relativity (X2C), in x2c-TZVPPall with diffuse s, p and d functions (on H, x2c-TZVPall with a diffuse s). Each electronic state is the lowest found in ωB97X-D3(BJ), and the other methods start from it. Open shells are unrestricted, and so is a singlet where that was found to lower it. The main method is ωB97M-V, whose VV10 term is added after convergence, and B2GP-PLYP is a double hybrid. Each species has the spin that is lowest in ωB97M-V, unless all three other functionals put another lower. PBE0, and r²SCAN more so, tend to spread a hole or an extra electron too widely, which makes such ions too stable. An anion counts only if it holds its electron, in ωB97M-V and at its own structure, since the energy of one that doesn't depends on the basis.", "shared_terms": "Every method's value includes the same spin–orbit shift, from two-component X2C with Boettger's screening, in a split-valence basis, with 30% exact and 70% non-collinear Slater exchange, whose spin part is scaled where a transition metal's spin would otherwise change. In tests that scaling itself lowered a state by up to 0.14 eV (2% of an ionisation energy), and which states had it isn't recorded. The shift can also miss much of a degenerate level's lowering, which matters most in small radicals of heavy metals. Adiabatic values and thresholds are for 0 K, with the same unscaled zero-point energies. Vertical ones have none. An affinity is positive where the anion lies below the neutral.", "neutrals_whose_search_was_refined_in_PBE0-D3(BJ)_in_dft": ["Hf(NMe2)3(OSiH3)", "Hf(NMe2)2(OSiH3)", "NMe2", "Hf(NMe2)3", "SiH3O"]}, "checks_against_measurements": ["On 24 measured vertical ionisation energies of transition metals' compounds (d⁰ and d¹⁰ halides and oxides, metallocenes and two carbonyls), ωB97M-V is off by a mean of 0.22 eV (2.3%), which passes the limit of 5% that was set beforehand, as do its trends. It had no case like this one, so this counts as unchecked.", "On 23 measured adiabatic ionisation energies of transition metals' compounds (small oxides, carbonyls, Cp compounds and three monofluorides), ωB97M-V is off by a mean of 0.22 eV (2.9%), which passes the limit of 5% that was set beforehand, as do its trends. It had no case like this one, so this counts as unchecked.", "On 36 measured adiabatic electron affinities of transition metals' compounds (mostly oxides and carbonyls, with only two halides), ωB97M-V is off by a mean of 0.20 eV (9.8%), which passes the limit of 12% that was set beforehand, as do its trends. It had no case like this one, so this counts as unchecked.", "On 14 measured vertical detachment energies (two thirds of them of metal halides' closed-shell anions), ωB97M-V is off by a mean of 0.13 eV (2.7%), but that is too few to judge. It gave no value for 1 more. Its mean signed error is -2.0%, and its largest is 0.22 eV. Its differences between related molecules are 17% off, and 5 of the 5 that are clearly not zero have the right sign. The other methods' mean errors are PBE0-D3(BJ) 11.1% on 14, r²SCAN-D4 15.0% on 14, B2GP-PLYP-D3(BJ) 5.4% on 14, CCSD(T) 1.2% on 14.", "On 16 measured thresholds of dissociative ionisation (of halomethanes, three hydrides and three carbonyls), ωB97M-V is off by a mean of 0.25 eV (2.1%), which passes the limit of 3% that was set beforehand, as do its trends. It had no case like this one, so this counts as unchecked.", "Vertical affinities and the other thresholds have no check of their own."], "check_of_the_search": "120 of these molecules, of up to 25 atoms, were drawn at random and calculated again from other starts, with twice the search. Of 63 main-group ones, 59 kept their ionisation energies and adiabatic affinity within 0.05 eV (about 0.5% of an ionisation energy), and in 1 a value changed by over 0.2 eV or only one search found the ion. Of 57 with a transition metal, 54 kept their ionisation energies and adiabatic affinity within 0.05 eV (about 0.5% of an ionisation energy), and in none a value changed by over 0.2 eV or only one search found the ion.", "check_in_a_second_code": "Psi4 1.11 repeated ωB97M-V's single points for 56 small molecules drawn at random, from its own first guess and with no search for the electronic state. Of 99 adiabatic ionisation energies and affinities, 88 agree within 0.02 eV (about 0.2% of an ionisation energy, or 1% of an affinity), and 9 differ by over 0.1 eV. In 8 of those Psi4's total energies are the higher, as they would be if it stopped in a higher state. The median difference is 0.3 meV. ", "ionisation": {"vertical_ionisation_energy": {"eV": {"ωB97M-V": 7.98, "PBE0-D3(BJ)": 7.55, "r²SCAN-D4": 7.23, "B2GP-PLYP-D3(BJ)": 7.95}, "agreement": "They agree on its sign, and span 0.75 eV (9% of ωB97M-V's).", "of_which_eV": {"spin–orbit": -0.01}}, "adiabatic_ionisation_energy": {"eV": {"ωB97M-V": 7.19, "PBE0-D3(BJ)": 6.95, "r²SCAN-D4": 6.81, "B2GP-PLYP-D3(BJ)": 7.13}, "agreement": "They agree on its sign, and span 0.38 eV (5% of ωB97M-V's).", "of_which_eV": {"zero-point": 0.0, "spin–orbit": 0.01}}, "the_ion's_relaxation_from_the_neutral's_structure_in_ωB97M-V_eV": -0.8, "the_orbital_that_is_emptied_in_ωB97M-V": {"percent_on": {"N 2p": 68, "H 1s": 18, "Hf 5d": 7}, "rms_radius_Å": 1.6, "without_that_electron_it_is_a": "doublet"}}, "attachment": {"adiabatic_electron_affinity": {"eV": {"ωB97M-V": -0.58, "PBE0-D3(BJ)": -0.54, "r²SCAN-D4": -0.45, "B2GP-PLYP-D3(BJ)": -0.62}, "agreement": "They agree on its sign, and span 0.17 eV (29% of ωB97M-V's).", "of_which_eV": {"zero-point": 0.06, "spin–orbit": -0.04}}, "anion's_vertical_detachment_energy": {"eV": {"ωB97M-V": 0.78, "PBE0-D3(BJ)": 0.83, "r²SCAN-D4": 0.89, "B2GP-PLYP-D3(BJ)": 0.72}, "agreement": "They agree on its sign, and span 0.17 eV (22% of ωB97M-V's).", "of_which_eV": {"spin–orbit": 0.0}}, "the_extra_electron's_orbital_in_the_relaxed_anion_in_ωB97M-V": {"percent_on": {"Hf 5d": 47, "Hf 6s": 26, "N 2p": 5, "beyond the free atoms' filled and partly filled shells": 12}, "rms_radius_Å": 2.1, "without_that_electron_it_is_a": "singlet"}, "notes": ["At the neutral's structure, Hf(NMe2)3(OSiH3)⁻ isn't bound in these calculations, so no vertical affinity is given.", "In ωB97M-V the anion lies above the neutral and a free electron, so it's at best metastable."]}, "breaking": {"a_threshold_is": "The least energy that an electron has to bring, for two parts at rest in their lowest forms. An ion can appear later than that, since no barrier or rate of breaking is calculated, and attachment happens only at the molecule's resonances, which aren't calculated either. A negative threshold means that the step gives out energy. To break a bond into neutrals or an ion pair, an electron usually has to excite the molecule first, which can take several eV more than the energy given. Only the breaks that are listed were calculated, and another, such as one within a ligand or the loss of H2 or HX, may need less.", "breaks": [{"parts": [{"species": "Hf(NMe2)2(OSiH3)", "name": "bis(dimethylamido)(siloxo)hafnium", "spins": {"Hf(NMe2)2(OSiH3)": "doublet", "Hf(NMe2)2(OSiH3)⁺": "singlet", "Hf(NMe2)2(OSiH3)⁻": "singlet"}, "in_ωB97M-V_eV": {"adiabatic ionisation energy": 5.64, "adiabatic electron affinity": 0.39}}, {"species": "NMe2", "name": "dimethylaminyl radical", "spins": {"NMe2": "doublet", "NMe2⁺": "singlet", "NMe2⁻": "singlet"}, "in_ωB97M-V_eV": {"adiabatic ionisation energy, to NMe2⁺ (rearranged)": 5.76, "adiabatic electron affinity": 0.47}, "notes": ["NMe2⁺ has 1 stretched or broken C–H bond (1.97 Å) and 1 new N–H contact at a bonding distance (1.02 Å).", "In the search's def2-SVP, the lowest form with the neutral's bonds is a triplet 3.2 eV higher, which may not be a minimum."]}], "thresholds": [{"bond dissociation energy at 0 K": "Hf(NMe2)3(OSiH3) → Hf(NMe2)2(OSiH3) + NMe2", "eV": {"ωB97M-V": 4.14, "PBE0-D3(BJ)": 3.94, "r²SCAN-D4": 3.85, "B2GP-PLYP-D3(BJ)": 4.19}, "agreement": "They agree on its sign, and span 0.34 eV (8% of ωB97M-V's).", "of_which_eV": {"zero-point": -0.11, "spin–orbit": 0.06}}, {"dissociative ionisation": "e⁻ + Hf(NMe2)3(OSiH3) → Hf(NMe2)2(OSiH3)⁺ + NMe2 + 2 e⁻", "eV": {"ωB97M-V": 9.78, "PBE0-D3(BJ)": 9.6, "r²SCAN-D4": 9.54, "B2GP-PLYP-D3(BJ)": 9.78}, "agreement": "They agree on its sign, and span 0.24 eV (2% of ωB97M-V's).", "of_which_eV": {"zero-point": -0.05, "spin–orbit": 0.01}, "dissociation_energy_of_Hf(NMe2)3(OSiH3)⁺_into_these_in_ωB97M-V_eV": 2.59}, {"dissociative ionisation": "e⁻ + Hf(NMe2)3(OSiH3) → Hf(NMe2)2(OSiH3) + NMe2⁺ (rearranged) + 2 e⁻", "eV": {"ωB97M-V": 9.9, "PBE0-D3(BJ)": 9.83, "r²SCAN-D4": 9.84, "B2GP-PLYP-D3(BJ)": 9.92}, "agreement": "They agree on its sign, and span 0.09 eV (1% of ωB97M-V's).", "of_which_eV": {"zero-point": 0.04, "spin–orbit": 0.06}, "dissociation_energy_of_Hf(NMe2)3(OSiH3)⁺_into_these_in_ωB97M-V_eV": 2.7}, {"dissociative attachment": "e⁻ + Hf(NMe2)3(OSiH3) → Hf(NMe2)2(OSiH3)⁻ + NMe2", "eV": {"ωB97M-V": 3.75, "PBE0-D3(BJ)": 3.63, "r²SCAN-D4": 3.57, "B2GP-PLYP-D3(BJ)": 3.79}, "agreement": "They agree on its sign, and span 0.22 eV (6% of ωB97M-V's).", "of_which_eV": {"zero-point": -0.17, "spin–orbit": 0.07}, "dissociation_energy_of_Hf(NMe2)3(OSiH3)⁻_into_these_in_ωB97M-V_eV": 3.17}, {"dissociative attachment": "e⁻ + Hf(NMe2)3(OSiH3) → Hf(NMe2)2(OSiH3) + NMe2⁻", "eV": {"ωB97M-V": 3.68, "PBE0-D3(BJ)": 3.54, "r²SCAN-D4": 3.45, "B2GP-PLYP-D3(BJ)": 3.73}, "agreement": "They agree on its sign, and span 0.28 eV (8% of ωB97M-V's).", "of_which_eV": {"zero-point": -0.18, "spin–orbit": 0.06}, "dissociation_energy_of_Hf(NMe2)3(OSiH3)⁻_into_these_in_ωB97M-V_eV": 3.1}, {"ion pair": "e⁻ + Hf(NMe2)3(OSiH3) → Hf(NMe2)2(OSiH3)⁺ + NMe2⁻ + e⁻", "eV": {"ωB97M-V": 9.31, "PBE0-D3(BJ)": 9.2, "r²SCAN-D4": 9.14, "B2GP-PLYP-D3(BJ)": 9.32}, "agreement": "They agree on its sign, and span 0.18 eV (2% of ωB97M-V's).", "of_which_eV": {"zero-point": -0.13, "spin–orbit": 0.01}}]}, {"parts": [{"species": "Hf(NMe2)3", "name": "tris(dimethylamido)hafnium", "spins": {"Hf(NMe2)3": "doublet", "Hf(NMe2)3⁺": "singlet", "Hf(NMe2)3⁻": "singlet"}, "in_ωB97M-V_eV": {"adiabatic ionisation energy": 5.23, "adiabatic electron affinity": 0.11}}, {"species": "SiH3O", "name": "siloxy radical", "spins": {"SiH3O": "doublet", "SiH3O⁺": "singlet", "SiH3O⁻": "singlet"}, "in_ωB97M-V_eV": {"adiabatic ionisation energy, to SiH3O⁺ (rearranged)": 6.13, "adiabatic electron affinity": 3.17}, "notes": ["SiH3O⁺ has 1 stretched or broken Si–H bond (2.31 Å) and 1 new O–H contact at a bonding distance (0.97 Å).", "In the search's def2-SVP, the lowest form with the neutral's bonds is a triplet 5.1 eV higher, which may not be a minimum."]}], "thresholds": [{"bond dissociation energy at 0 K": "Hf(NMe2)3(OSiH3) → Hf(NMe2)3 + SiH3O", "eV": {"ωB97M-V": 6.21, "PBE0-D3(BJ)": 5.98, "r²SCAN-D4": 5.96, "B2GP-PLYP-D3(BJ)": 6.32}, "agreement": "They agree on its sign, and span 0.36 eV (6% of ωB97M-V's).", "of_which_eV": {"zero-point": -0.08, "spin–orbit": 0.04}}, {"dissociative ionisation": "e⁻ + Hf(NMe2)3(OSiH3) → Hf(NMe2)3⁺ + SiH3O + 2 e⁻", "eV": {"ωB97M-V": 11.44, "PBE0-D3(BJ)": 11.21, "r²SCAN-D4": 11.21, "B2GP-PLYP-D3(BJ)": 11.48}, "agreement": "They agree on its sign, and span 0.27 eV (2% of ωB97M-V's).", "of_which_eV": {"zero-point": -0.01, "spin–orbit": 0.01}, "dissociation_energy_of_Hf(NMe2)3(OSiH3)⁺_into_these_in_ωB97M-V_eV": 4.25}, {"dissociative ionisation": "e⁻ + Hf(NMe2)3(OSiH3) → Hf(NMe2)3 + SiH3O⁺ (rearranged) + 2 e⁻", "eV": {"ωB97M-V": 12.35, "PBE0-D3(BJ)": 12.26, "r²SCAN-D4": 12.35, "B2GP-PLYP-D3(BJ)": 12.42}, "agreement": "They agree on its sign, and span 0.16 eV (1% of ωB97M-V's).", "of_which_eV": {"zero-point": 0.03, "spin–orbit": 0.04}, "dissociation_energy_of_Hf(NMe2)3(OSiH3)⁺_into_these_in_ωB97M-V_eV": 5.15}, {"dissociative attachment": "e⁻ + Hf(NMe2)3(OSiH3) → Hf(NMe2)3⁻ + SiH3O", "eV": {"ωB97M-V": 6.1, "PBE0-D3(BJ)": 5.87, "r²SCAN-D4": 5.88, "B2GP-PLYP-D3(BJ)": 6.11}, "agreement": "They agree on its sign, and span 0.24 eV (4% of ωB97M-V's).", "of_which_eV": {"zero-point": -0.17, "spin–orbit": 0.07}, "dissociation_energy_of_Hf(NMe2)3(OSiH3)⁻_into_these_in_ωB97M-V_eV": 5.52}, {"dissociative attachment": "e⁻ + Hf(NMe2)3(OSiH3) → Hf(NMe2)3 + SiH3O⁻", "eV": {"ωB97M-V": 3.05, "PBE0-D3(BJ)": 2.92, "r²SCAN-D4": 2.88, "B2GP-PLYP-D3(BJ)": 3.11}, "agreement": "They agree on its sign, and span 0.23 eV (8% of ωB97M-V's).", "of_which_eV": {"zero-point": -0.08, "spin–orbit": 0.04}, "dissociation_energy_of_Hf(NMe2)3(OSiH3)⁻_into_these_in_ωB97M-V_eV": 2.47}, {"ion pair": "e⁻ + Hf(NMe2)3(OSiH3) → Hf(NMe2)3⁺ + SiH3O⁻ + e⁻", "eV": {"ωB97M-V": 8.28, "PBE0-D3(BJ)": 8.16, "r²SCAN-D4": 8.12, "B2GP-PLYP-D3(BJ)": 8.28}, "agreement": "They agree on its sign, and span 0.16 eV (2% of ωB97M-V's).", "of_which_eV": {"zero-point": -0.01, "spin–orbit": 0.02}}]}], "notes": ["In ωB97M-V the lowest dissociative ionisation here is e⁻ + Hf(NMe2)3(OSiH3) → Hf(NMe2)2(OSiH3)⁺ + NMe2 + 2 e⁻, at 9.78 eV. It's the lowest in the other methods too.", "In ωB97M-V the lowest dissociative attachment here is e⁻ + Hf(NMe2)3(OSiH3) → Hf(NMe2)3 + SiH3O⁻, at 3.05 eV. It's the lowest in the other methods too."]}, "structures": [{"species": "Hf(NMe2)3(OSiH3)", "spin": "singlet", "in_ωB97X-D3(BJ)": {"parts": [{"part": "Hf", "count": 1, "Hirshfeld_charge_e": 0.75}, {"part": "NMe2", "count": 3, "distances_Å": {"Hf–N": 2.034}, "Hirshfeld_charge_e": -0.14}, {"part": "OSiH3", "count": 1, "distances_Å": {"Hf–O": 1.985}, "Hirshfeld_charge_e": -0.32}], "angles_degrees": {"N–Hf–N": [108], "N–Hf–O": [111]}, "zero_point_energy_eV": 7.471, "atoms_Å": "Hf 0.000 0.000 0.000; C 1.832 -2.196 -1.431; N 0.820 -1.164 -1.452; C 0.334 -0.855 -2.784; H 2.719 -1.918 -2.035; H 2.169 -2.376 -0.398; H 1.449 -3.155 -1.832; H -0.429 -0.054 -2.745; H -0.145 -1.730 -3.266; H 1.140 -0.498 -3.454; C 0.477 -1.018 2.993; N 0.931 -0.419 1.758; C 2.313 0.023 1.803; H 0.557 -0.316 3.847; H 1.066 -1.920 3.253; H -0.578 -1.322 2.902; H 3.014 -0.815 1.985; H 2.607 0.482 0.839; H 2.486 0.786 2.587; C -2.789 -1.495 -0.455; N -1.964 -0.495 0.183; C -2.696 0.365 1.095; H -2.183 -2.107 -1.141; H -3.612 -1.039 -1.041; H -3.253 -2.178 0.284; H -2.020 1.117 1.548; H -3.149 -0.204 1.931; H -3.505 0.924 0.588; Si 0.344 3.485 -0.856; O 0.197 1.923 -0.452; H 0.065 3.685 -2.306; H 1.723 3.976 -0.577; H -0.613 4.324 -0.080"}}, {"species": "Hf(NMe2)3(OSiH3)⁺", "spin": "doublet", "⟨S²⟩_in_ωB97M-V": 0.76, "starts_relaxed": {"by the learned potential": 36, "by DFT": 3}, "in_ωB97X-D3(BJ)": {"parts": [{"part": "Hf", "count": 1, "Hirshfeld_charge_e": 0.82, "Hirshfeld_spin": -0.01}, {"part": "NMe2", "count": 1, "distances_Å": {"Hf–N": 2.229}, "Hirshfeld_charge_e": 0.41, "Hirshfeld_spin": 0.9}, {"part": "NMe2", "count": 1, "distances_Å": {"Hf–N": 2.001}, "Hirshfeld_charge_e": 0.0, "Hirshfeld_spin": 0.08}, {"part": "NMe2", "count": 1, "distances_Å": {"Hf–N": 2.008}, "Hirshfeld_charge_e": -0.03, "Hirshfeld_spin": 0.03}, {"part": "OSiH3", "count": 1, "distances_Å": {"Hf–O": 1.929}, "Hirshfeld_charge_e": -0.21, "Hirshfeld_spin": 0.0}], "angles_degrees": {"N–Hf–N": [99, 103, 116], "N–Hf–O": [104, 114, 117]}, "zero_point_energy_eV": 7.471, "atoms_Å": "Hf 0.000 0.000 0.000; C 1.053 -2.557 -1.697; N 1.046 -1.118 -1.620; C 1.830 -0.440 -2.624; H 2.090 -2.933 -1.632; H 0.443 -2.996 -0.897; H 0.650 -2.878 -2.675; H 1.754 0.650 -2.512; H 1.484 -0.734 -3.632; H 2.888 -0.749 -2.540; C 1.405 -1.557 2.108; N 1.331 -0.247 1.474; C 2.239 0.735 2.052; H 1.120 -1.513 3.174; H 2.424 -1.978 2.041; H 0.720 -2.270 1.613; H 3.289 0.404 1.963; H 2.137 1.702 1.537; H 2.022 0.893 3.123; C -2.271 -2.000 1.090; N -1.739 -0.984 0.195; C -2.744 -0.484 -0.746; H -1.506 -2.327 1.810; H -2.618 -2.885 0.527; H -3.129 -1.611 1.666; H -2.317 0.299 -1.401; H -3.605 -0.035 -0.222; H -3.118 -1.290 -1.401; Si -0.502 3.288 -1.287; O -0.095 1.809 -0.665; H -0.300 4.321 -0.247; H -1.923 3.245 -1.715; H 0.373 3.545 -2.458"}}, {"species": "Hf(NMe2)3(OSiH3)⁻", "spin": "doublet", "⟨S²⟩_in_ωB97M-V": 0.75, "starts_relaxed": {"by the learned potential": 36, "by DFT": 3}, "in_ωB97X-D3(BJ)": {"parts": [{"part": "Hf", "count": 1, "Hirshfeld_charge_e": 0.52, "Hirshfeld_spin": 0.73}, {"part": "NMe2", "count": 2, "distances_Å": {"Hf–N": 2.097}, "Hirshfeld_charge_e": -0.32, "Hirshfeld_spin": 0.04}, {"part": "NMe2", "count": 1, "distances_Å": {"Hf–N": 2.13}, "Hirshfeld_charge_e": -0.39, "Hirshfeld_spin": 0.07}, {"part": "OSiH3", "count": 1, "distances_Å": {"Hf–O": 2.066}, "Hirshfeld_charge_e": -0.5, "Hirshfeld_spin": 0.12}], "angles_degrees": {"N–Hf–N": [93, 124], "N–Hf–O": [94, 166]}, "zero_point_energy_eV": 7.414, "atoms_Å": "Hf 0.000 0.000 0.000; C -2.829 -0.914 -0.999; N -1.740 -1.166 -0.089; C -2.072 -2.191 0.872; H -3.752 -0.584 -0.471; H -3.107 -1.817 -1.588; H -2.554 -0.126 -1.719; H -1.233 -2.361 1.565; H -2.305 -3.163 0.383; H -2.960 -1.921 1.487; C -0.792 2.931 -0.788; N -0.013 2.094 0.089; C 0.611 2.857 1.144; H -0.175 3.713 -1.287; H -1.605 3.467 -0.247; H -1.259 2.327 -1.582; H -0.136 3.382 1.782; H 1.200 2.201 1.803; H 1.298 3.637 0.747; C -0.106 -1.128 -2.966; N 0.229 -0.010 -2.118; C 1.008 0.959 -2.853; H -0.662 -1.893 -2.402; H -0.735 -0.823 -3.835; H 0.798 -1.621 -3.391; H 0.443 1.385 -3.715; H 1.940 0.518 -3.275; H 1.306 1.794 -2.201; Si 1.124 -0.727 3.261; O 0.216 -0.231 2.041; H 1.418 -2.196 3.236; H 0.452 -0.473 4.581; H 2.448 -0.030 3.345"}}], "run_times": ["ωB97X-D3(BJ) relaxations of a neutral species, with its vibrations, and its single points in four functionals and with spin–orbit coupling, and its ions at that structure, its Hartree–Fock orbitals and its dipole in small fields, in PySCF, 3 runs (24 to 33 atoms): 2,347 to 3,734 s each on 16 vCPUs (AMD EPYC).", "search over the ions' shapes, conformers and spins, with the learned potential OrbMol-v2, 5 runs (5 to 33 atoms): 29 to 483 s each on 4 vCPUs (AMD EPYC).", "ωB97X-D3(BJ) relaxations of a cation, with its vibrations, and its single points in four functionals and with spin–orbit coupling, in PySCF, 3 runs (24 to 33 atoms): 1,333 to 4,641 s each on 16 vCPUs (AMD EPYC, Intel Xeon).", "ωB97X-D3(BJ) relaxations of an anion, with its vibrations, and its single points in four functionals and with spin–orbit coupling, in PySCF, 3 runs (24 to 33 atoms): 2,528 to 8,371 s each on 16 vCPUs (AMD EPYC).", "ωB97X-D3(BJ) relaxations of a neutral species, with its vibrations, and its single points in four functionals and with spin–orbit coupling, and its ions at that structure, its Hartree–Fock orbitals and its dipole in small fields, in PySCF, 2 runs (5 to 9 atoms): 124 to 333 s each on 4 vCPUs (AMD EPYC).", "ωB97X-D3(BJ) relaxations of a cation, with its vibrations, and its single points in four functionals and with spin–orbit coupling, in PySCF, 2 runs (5 to 9 atoms): 146 to 185 s each on 4 vCPUs (AMD EPYC, Intel Xeon).", "ωB97X-D3(BJ) relaxations of an anion, with its vibrations, and its single points in four functionals and with spin–orbit coupling, in PySCF, 2 runs (5 to 9 atoms): 72 to 236 s each on 4 vCPUs (AMD EPYC)."]}